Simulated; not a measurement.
{"formula": "BaSrCa2Sb2O", "space_group": "I4mm", "property": "band gap under pressure", "method": {"name": "r²SCAN+rVV10, from cells of slightly less and more volume with the shape and atoms relaxed, at 0 K", "program": "dft", "known_error": "In our tests of r²SCAN on nine mostly stiff crystals without moments, the gap's dE/d ln V was on average 1.0 eV from the measured one and its dE/dP 7 meV per GPa, though a soft crystal's error per GPa can be many times that."}, "notes": ["The slopes leave out spin–orbit coupling, which can change them.", "The remaining notes are on the crystal's structure and ground state.", "Without spin–orbit coupling, a narrow gap in r²SCAN+rVV10 of a compound of Sb, Te, Hg or Tl can be too wide as well as too narrow.", "With spin–orbit coupling a gap in r²SCAN+rVV10 is usually too narrow, so it needn't be nearer the real one than the gap without."], "values": {"gap_slope_with_pressure_meV_per_GPa": -52.4, "gap_slope_with_log_volume_eV": 2.4, "least_direct_gap_slope_with_log_volume_eV": 2.4, "hydrostatic_bulk_modulus_GPa": 45.8}, "structure": {"cell": {"a": 4.823, "c": 17.336}, "sites": [["Ba", "2a", 0, 0, 0], ["Sr", "2a", 0, 0, 0.3303], ["Ca", "4b", 0, 0.5, 0.1719], ["Sb", "2a", 0, 0, 0.5415], ["Sb", "2a", 0, 0, 0.8003], ["O", "2a", 0, 0, 0.1794]], "relaxed_in": "r²SCAN+rVV10", "starting_structure": "a calculated one from the Open Quantum Materials Database"}, "ground_state": {"method": "r²SCAN+rVV10", "program": "dft", "energy_above_hull_meV_per_atom": 4, "band_gap_eV": 0.94, "band_gap_with_spin_orbit_eV": 0.74, "magnetic_order": "none"}, "notes_on_the_results": {"notes": ["With 2% less and more volume (steps of 0.02 in ln V), and the shape and atoms relaxed, the pressure changes by +0.96 and −0.87 GPa, which is a bulk modulus of 45.8 GPa. Each 1% of volume changes a by 0.28% and c by 0.44%.", "The r²SCAN+rVV10 gap changes by −48 meV when squeezed and by +48 meV when stretched, so dE/d ln V is 2.40 eV and dE/dP is −52.4 meV per GPa.", "The gap stays direct, so the least direct gap has nearly the same slope."]}, "run_times": {"this_property": ["r²SCAN+rVV10 relaxation in a fixed cell, 7 runs (7 atoms, 243 k-points): from 10 s (2 steps) to 17 s (6 steps) on 16 vCPUs (AMD EPYC), summing to 87 s.", "r²SCAN+rVV10 single point with band energies, 3 runs (7 atoms, bands at 27 k-points): from 13 s (75 k-points) to 15 s (147 k-points) on 4 vCPUs (AMD EPYC), summing to 41 s.", "Together these used 26 vCPU-minutes."]}}